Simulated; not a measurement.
{"formula": "Mo3S4", "space_group": "P-1", "property": "Bader charges", "method": {"name": "r²SCAN, with Bader's analysis of the density", "program": "our DFT code", "known_error": "In our tests on over 100 crystals, our DFT code's and VASP's mean charges of an element differed by 0.01 e in the median, and by about 0.3 e at most, in perchlorates, where our DFT code's match a calculation with all the electrons."}, "notes": ["Sites are numbered by element in the order of the structure's list, and are given only where an element's atoms differ by 0.05 e or more.", "A Bader charge is not an oxidation state: in a salt it's usually smaller, and in an alloy it also counts how the atoms share the space.", "Our own script averages the atoms' charges, and gives any maximum of the density on a bond between two like atoms of a non-metal or metalloid to those atoms.", "Electrons between the atoms, as in an electride, count as an atom's unless the density has a maximum there.", "The remaining notes are on the crystal's structure and ground state.", "The measured crystal that matches it was made under high pressure, and may be only metastable at normal pressure.", "A real form can lie above another if it is made at high pressure or temperature. DFT can also misrank two forms, as r²SCAN puts rutile above anatase, and hcp Co above bcc."], "caution": "The crystal's structure or ground state is in some doubt; see the notes after the results.", "structure": {"cell": {"a": 6.394, "b": 6.652, "c": 6.832, "alpha": 104.17, "beta": 117.54, "gamma": 103.95}, "sites": [["Mo", "2i", 0.0156, 0.0137, 0.3075], ["Mo", "2i", 0.2875, 0.5017, 0.0057], ["Mo", "2i", 0.4429, 0.9815, 0.6766], ["S", "2i", 0.0115, 0.7051, 0.4301], ["S", "2i", 0.0579, 0.7689, 0.9769], ["S", "2i", 0.4475, 0.2143, 0.0324], ["S", "2i", 0.4623, 0.2789, 0.5465]], "relaxed_in": "r²SCAN", "starting_structure": "a measured one from the Crystallography Open Database"}, "values": {"mean_charges_e": {"Mo": 1.16, "S": -0.87}, "charges_of_unlike_sites_e": {"S1": -0.81, "S2": -0.96, "S3": -0.91, "S4": -0.82}, "mean_basin_volumes_Å3": {"Mo": 13.1, "S": 18.7}}, "ground_state": {"method": "r²SCAN", "program": "our DFT code", "energy_above_hull_meV_per_atom": 74, "magnetic_order": "antiferromagnetic"}, "notes_on_the_results": {"notes": ["The remaining notes are on the crystal's structure and ground state.", "Another structure of this formula, a measured one (COD 1539033) in space group R-3, lies 23 meV per atom below the crystal.", "DFT often gives a metal weak moments that the real one lacks, so this one's may not be real."]}, "run_times": {"this_property": ["Our DFT code, r²SCAN single point with Bader charges (28 atoms, 224 k-points, spin-polarised): 3.0 min on 16 vCPUs (Intel Xeon)."]}}